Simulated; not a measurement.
{"formula": "RhAsSe", "space_group": "P2_13", "property": "piezoelectric response", "method": {"name": "r²SCAN, from the Berry phases and stresses of strained cells, the Born charges and the vibrations at Γ, at 0 K", "program": "dft", "known_error": "In our tests of r²SCAN on three crystals like wurtzite, d₃₃ was 2 to 20% from the measured one, and a soft crystal's coefficients, or those whose electrons' and atoms' parts largely cancel, can be much further off."}, "notes": ["The coefficients are the independent ones of one domain, in Voigt's notation, with x along a and y in the plane of a and b. e is for a held strain, and d for a free crystal. Both change sign in the inverted crystal."], "values": {"largest_longitudinal_e_C_per_m2": 0.19, "largest_longitudinal_d_pC_per_N": 1.2, "largest_shear_d_pC_per_N": 2.1, "size_of_hydrostatic_d_pC_per_N": 0.0, "largest_longitudinal_g_mV_m_per_N": 6.1, "largest_thickness_coupling_k2_percent": 0.1, "largest_shear_thickness_coupling_k2_percent": 0.2, "largest_clamped_film_e31f_C_per_m2": 0.2, "largest_harvesting_figure_GPa": 0.2, "e_C_per_m2": {"e14": 0.16}, "d_pC_per_N": {"d14": 2.1}, "elastic_constants_GPa": {"C11": 305, "C12": 62.3, "C44": 76.5}}, "structure": {"cell": {"a": 5.969}, "sites": [["Rh", "4a", 0.005, 0.005, 0.005], ["As", "4a", 0.6182, 0.6182, 0.6182], ["Se", "4a", 0.3828, 0.3828, 0.3828]], "relaxed_in": "r²SCAN", "starting_structure": "a calculated one from the Materials Project"}, "ground_state": {"method": "r²SCAN", "program": "dft", "energy_above_hull_meV_per_atom": 10, "magnetic_order": "none"}, "notes_on_the_results": {"notes": ["The longitudinal e is largest in size along [111], at +0.19 C/m². Of that, +0.07 comes from the electrons with the atoms held, and +0.12 from the atoms' shifts, to which the vibration at 274 cm⁻¹ (51% Rh, 37% As and 12% Se, by kinetic energy) gives +0.14.", "A plate's most nearly longitudinal thickness vibration has a coupling k² of up to 0.1%, with the plate's normal along [111]. Along it, the static permittivity with the cell held is 22.5, and the stiffness against stretching is 245 GPa. A shear thickness vibration's k² is up to 0.2%, with the normal along (x, y, z) = (0.71, 0.00, 0.71). Its motion is along (x, y, z) = (0.00, 1.00, 0.00), with an e of 0.16 C/m² in size and a stiffness at zero field of 76.5 GPa. The static permittivity along that normal is 22.5.", "In a film that its substrate holds in the plane, the transverse coefficient e₃₁,f, which is the charge on its faces for a stretch in the plane, is up to 0.20 C/m² in size, with the film's normal along (x, y, z) = (0.39, 0.39, 0.83). With that normal, e₃₁,f is −0.20 C/m² for a stretch along (x, y, z) = (0.71, −0.71, 0.00), against −0.04 for one across that. Of the −0.20, −0.08 comes from the electrons with the atoms held, and −0.12 from the atoms' shifts, to which the vibration at 274 cm⁻¹ (51% Rh, 37% As and 12% Se, by kinetic energy) gives −0.15. The harvesting figure e₃₁,f²/ε is up to 0.20 GPa, with the normal along (x, y, z) = (0.39, 0.39, 0.83), where the film's relative permittivity is 22.5.", "In size, the largest longitudinal d is 1.2 pC/N, along [111]. The largest voltage coefficient g of a plate with electrodes on its faces, which is d over the free crystal's permittivity, both along its normal, is 6.1 mV m/N, along [111]. The largest shear coefficient of any cut is 2.1 pC/N in size, with the field along [001], and the shear in the plane normal to the field. The crystal isn't polar, so an equal pressure on all sides gives no polarisation.", "The remaining notes are on the crystal's structure and ground state.", "The crystal lies 10 meV per atom above another structure of this formula, one from Alexandria in space group Pca2_1.", "At its size, the gap in r²SCAN is typically 20 to 40% too narrow, by our tests, and can be under half the real one."]}, "run_times": {"this_property": ["r²SCAN DFPT Γ-point phonons, permittivity and Born charges with their ground state (12 atoms, 5×5×5 k-mesh, further k-points of its own for the field's response): 63 s on 16 vCPUs (AMD EPYC).", "r²SCAN single point with Berry-phase polarisation, 3 runs (12 atoms, 6×6×6 k-mesh): 16 to 54 s each on 4 vCPUs (AMD EPYC), summing to 2.0 min.", "Together these used 25 vCPU-minutes."]}}